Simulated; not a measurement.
{"formula": "BaAuScSe3", "space_group": "Cmcm", "property": "lattice thermal conductivity", "of": {"temperature_K": 300}, "method": {"name": "harmonic phonons by finite displacements in r²SCAN+rVV10", "program": "Our DFT code for the forces and phonopy 4.13 for the interpolation, with our own scripts for the force constants and sums", "known_error": "In our tests of r²SCAN, 11 of 136 crystals with a measured structure had an imaginary mode, and in 7 crystals whose lowest mode was at 20i to 73i cm⁻¹, VASP's lay within 9 cm⁻¹ of it."}, "notes": ["The values leave out spin–orbit coupling."], "caution": "The crystal's structure or ground state is in some doubt; see the notes after the results.", "values": {"conductivity_W_per_m_K": null}, "structure": {"cell": {"a": 4.113, "b": 13.978, "c": 10.422}, "sites": [["Ba", "4c", 0, 0.247, 0.25], ["Au", "4c", 0, 0.5422, 0.25], ["Sc", "4a", 0, 0, 0], ["Se", "4c", 0, 0.925, 0.25], ["Se", "8f", 0, 0.3674, 0.5385]], "relaxed_in": "r²SCAN+rVV10", "starting_structure": "a calculated one from the Alexandria database"}, "ground_state": {"method": "r²SCAN+rVV10", "program": "our DFT code", "energy_above_hull_meV_per_atom": 65, "magnetic_order": "none"}, "notes_on_the_results": {"notes": ["No conductivity was calculated, since the Boltzmann equation needs every phonon to be real.", "There are imaginary modes at 4 of the 6 wavevectors that were calculated. The lowest calculated mode is 36i cm⁻¹ at Γ. It has 53% of its kinetic energy on Au, 34% on Se and 12% on Sc, and moves the atoms mostly along a. So the crystal would distort at 0 K, unless zero-point motion prevents it. Heat can make such a structure stable, which harmonic phonons can't show.", "The remaining notes are on the crystal's structure and ground state.", "At its size, the gap in r²SCAN+rVV10 is typically 20 to 40% too narrow, by our tests, and can be under half the real one."]}, "run_times": {"this_property": ["Our DFT code, r²SCAN+rVV10 single point (12 atoms, 96 k-points): 12 s on 4 vCPUs (AMD EPYC).", "Our DFT code, r²SCAN+rVV10 single point, 54 runs: from 9 s (12 atoms, 96 k-points) to 2.1 min (24 atoms, 48 k-points) on 16 vCPUs, summing to 32 min.", "Our DFT code, r²SCAN DFPT permittivity and Born charges with their ground state (12 atoms, 96 k-points, further k-points of its own for the field's response): 1.8 min on 16 vCPUs (Intel Xeon).", "phonopy, phonon spectrum and thermal properties from given force constants (12 atoms): 4 s on 4 vCPUs (AMD EPYC).", "phonopy, phonon density of states from given force constants (12 atoms): 3 s on 4 vCPUs (AMD EPYC).", "Together these used 9.0 vCPU-hours."]}}